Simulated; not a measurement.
{"material": "Ir(111) on Ta₃N₅(011) (pseudobrookite structure)", "family": "metal films on covalent crystals", "design": {"metal": "Ir(111)", "substrate": "Ta3N5(011)"}, "interface": "Ir(111) on Ta₃N₅(011) (pseudobrookite structure)", "metal_structure": "fcc", "model": "A clean film on a clean face, at 0 K. It is strained to a common cell with at least six of its atoms to a layer, and never to a smaller one or a multiple of that, even where the two lattices match, so it usually meets the face at many different sites. The work of adhesion is the work to part them, or twice the metal's surface energy if that is less. The contact angle follows from it by the Young–Dupré equation.", "method": "r²SCAN+rVV10 with PAW at 450 eV, in the DFT code. The learned potential PET-MAD searched for the face's reconstruction and the film's placing, and DFT relaxed the lowest that it found, with the ceramic's lower half held and the film's outer layers rigid. There is no dipole correction. Each material's crystal and surface energy, and an insulator's band edges, were calculated once beforehand, and aren't among this design's timed runs.", "check_against_measurements": {"summary": "This method failed its check. The work of adhesion was compared with published wetting, mostly read at second hand. Nearly all is of liquid drops, whose works were divided by 0.78, the median ratio of the liquids' measured tensions to the calculated surface energies. On 27 pairs, changes were 0.65 J/m² off, where 0.45 was allowed and predicting none gives 0.61, and the values were 0.7 J/m² too high on average, perhaps because the measured faces were oxidised. Changes of metal on one crystal were 0.44 off, against 0.70, and changes of crystal 0.92, against 0.36. The angle was not scored, and the height and the barrier are unchecked. Only six of the listed crystals were compared, and no film of Sb, Bi or a compound.", "properties": {}}, "warnings": ["A barrier below about 1 eV may be no barrier at all, since r²SCAN's Fermi level stops near its own conduction edge, which lies up to 0.8 eV below HSE06's."], "work_of_adhesion_J_per_m2": 1.91, "work_to_part_J_per_m2": 1.91, "work_to_part_before_sides_relax_J_per_m2": 2.65, "work_to_part_by_PET_MAD_J_per_m2": 1.4, "given_back_as_sides_relax_J_per_m2": {"film": 0.24, "ceramic": 0.5}, "contact_angle_degrees": 110, "metal_surface_energy_J_per_m2": 2.91, "ceramic_surface_energy_mean_of_both_faces_J_per_m2": 1.81, "first_layer_above_highest_ceramic_atom_angstrom": 1.56, "first_layer_to_nearest_ceramic_atom": {"Ir–N": {"least_angstrom": 2.01, "mean_angstrom": 2.7, "film_atoms": 18, "film_atoms_near_the_least": 8, "near_means_within_angstrom": 0.35}, "Ir–Ta": {"least_angstrom": 2.59, "mean_angstrom": 3.18, "film_atoms": 18, "film_atoms_near_the_least": 9, "near_means_within_angstrom": 0.35}}, "in_the_top_angstrom_of_a_cell_of_the_bare_face": "2 N and 1 Ta", "area_angstrom2": 112.2, "film_principal_strains": [0.0295, -0.0487], "angle_as_laid_between_film_shortest_in_plane_bond_and_face_shortest_repeat_degrees": 0.0, "k_mesh": [3, 2, 1], "electron_barrier_with_HSE06_edges_eV": 0.48, "ceramic_HSE06_gap_on_its_mesh_eV": 2.29, "barrier_range_over_the_middle_atoms_eV": 0.81, "barrier_definition": "The bulk's HSE06 conduction edge, lined up on the electrostatic potential at the slab's middle atoms, less the slab's r²SCAN+rVV10 Fermi level. The range is the span of those atoms' line-ups. That span is between single sites of a thin, relaxed slab, and isn't the mean's error. In 173 test designs the innermost atoms alone moved the mean by at most about 0.25 eV.", "bulk_HSE06_and_r2SCAN_edges_seconds_on_16_CPUs": 50, "crystals": ["Ta₃N₅ is indexed in Cmcm, with a = 3.869 Å, b = 10.242 Å, c = 10.269 Å, as DFT relaxed it. It started from the Crystallography Open Database's entry 1005006, which PET-MAD relaxed first."], "structure_relaxed_by_PET_MAD": {"cell_angstrom": [[7.737, 0.0, 0.0], [0.0, 14.504, 0.0], [0.0, 0.0, 30.427]], "elements": ["N", "N", "Ta", "Ta", "N", "N", "N", "N", "Ta", "Ta", "N", "N", "Ta", "Ta", "N", "N", "N", "N", "Ta", "Ta", "N", "N", "Ta", "Ta", "N", "N", "N", "N", "Ta", "Ta", "N", "N", "N", "N", "Ta", "Ta", "N", "N", "N", "N", "Ta", "Ta", "N", "N", "Ta", "Ta", "N", "N", "N", "N", "Ta", "Ta", "N", "N", "Ta", "Ta", "N", "N", "N", "N", "Ta", "Ta", "N", "N", "N", "N", "Ta", "Ta", "N", "N", "N", "N", "Ta", "Ta", "N", "N", "Ta", "Ta", "N", "N", "N", "N", "Ta", "Ta", "N", "N", "Ta", "Ta", "N", "N", "N", "N", "Ta", "Ta", "N", "N", "Ir", "Ir", "Ir", "Ir", "Ir", "Ir", "Ir", "Ir", "Ir", "Ir", "Ir", "Ir", "Ir", "Ir", "Ir", "Ir", "Ir", "Ir", "Ir", "Ir", "Ir", "Ir", "Ir", "Ir", "Ir", "Ir", "Ir", "Ir", "Ir", "Ir", "Ir", "Ir", "Ir", "Ir", "Ir", "Ir", "Ir", "Ir", "Ir", "Ir", "Ir", "Ir", "Ir", "Ir", "Ir", "Ir", "Ir", "Ir", "Ir", "Ir", "Ir", "Ir", "Ir", "Ir", "Ir", "Ir", "Ir", "Ir", "Ir", "Ir", "Ir", "Ir", "Ir", "Ir", "Ir", "Ir", "Ir", "Ir", "Ir", "Ir", "Ir", "Ir"], "positions_angstrom": [[3.867, 0.486, 5.5], [7.736, 0.486, 5.5], [1.933, 0.305, 6.056], [5.802, 0.305, 6.056], [7.736, 6.814, 6.424], [3.868, 6.814, 6.424], [1.934, 9.302, 6.699], [5.802, 9.302, 6.699], [7.737, 8.591, 7.091], [3.868, 8.591, 7.091], [1.933, 13.097, 6.981], [5.802, 13.097, 6.981], [1.934, 11.202, 7.47], [5.802, 11.202, 7.47], [7.736, 3.656, 7.608], [3.868, 3.656, 7.608], [7.737, 10.793, 7.864], [3.868, 10.793, 7.864], [1.933, 3.276, 8.118], [5.802, 3.276, 8.118], [1.933, 1.162, 7.839], [5.802, 1.162, 7.839], [7.736, 5.824, 8.02], [3.868, 5.824, 8.02], [1.934, 5.338, 8.497], [5.802, 5.338, 8.497], [7.737, 7.782, 8.84], [3.868, 7.782, 8.84], [1.934, 14.047, 8.973], [5.802, 14.047, 8.973], [1.934, 11.832, 9.39], [5.802, 11.832, 9.39], [7.737, 13.71, 9.492], [3.868, 13.71, 9.492], [7.737, 11.438, 9.862], [3.868, 11.438, 9.862], [1.933, 3.105, 10.029], [5.802, 3.105, 10.029], [7.737, 5.566, 10.435], [3.868, 5.566, 10.435], [1.934, 5.056, 10.703], [5.803, 5.056, 10.703], [0.0, 9.701, 10.712], [3.869, 9.701, 10.712], [0.0, 7.664, 10.85], [3.869, 7.664, 10.85], [1.934, 0.124, 11.139], [5.803, 0.124, 11.139], [1.934, 7.185, 11.331], [5.803, 7.185, 11.331], [-0.011, 14.156, 11.687], [3.872, 14.159, 11.678], [0.024, 12.139, 11.81], [3.849, 12.134, 11.805], [1.932, 2.174, 11.784], [5.809, 2.185, 11.797], [7.74, 1.712, 12.114], [3.874, 1.732, 12.101], [1.924, 4.13, 12.427], [5.823, 4.125, 12.435], [7.719, 10.408, 12.673], [3.864, 10.408, 12.671], [7.743, 8.191, 12.937], [3.869, 8.191, 12.939], [1.917, 10.11, 13.219], [5.792, 10.13, 13.189], [1.935, 7.875, 13.413], [5.804, 7.861, 13.405], [7.65, 14.035, 13.773], [3.91, 14.042, 13.716], [1.936, 1.94, 13.985], [5.824, 1.93, 14.051], [7.772, 1.503, 14.516], [3.874, 1.529, 14.465], [2.001, 6.093, 14.331], [5.86, 6.1, 14.325], [1.939, 3.995, 14.339], [5.822, 3.995, 14.354], [7.71, 11.125, 14.749], [3.847, 11.084, 14.759], [7.756, 3.629, 14.887], [3.879, 3.636, 14.859], [1.918, 10.579, 15.266], [5.776, 10.625, 15.272], [2.015, 8.577, 15.372], [5.888, 8.611, 15.33], [7.723, 13.169, 15.524], [3.802, 13.198, 15.477], [1.915, 12.573, 15.985], [5.732, 12.628, 15.996], [8.007, 0.578, 16.201], [3.703, 0.616, 16.136], [2.118, 6.803, 16.142], [5.991, 6.864, 16.137], [7.912, 6.592, 16.716], [4.075, 6.625, 16.723], [8.603, 5.403, 18.213], [7.339, 17.561, 18.353], [8.637, 10.294, 18.215], [7.389, 7.896, 18.275], [6.049, 5.381, 18.439], [4.774, 17.566, 18.349], [8.604, 15.184, 18.165], [7.372, 12.684, 18.375], [6.078, 10.251, 18.203], [4.727, 7.876, 18.301], [11.229, 5.41, 18.244], [9.927, 17.587, 18.324], [6.056, 15.176, 18.372], [4.868, 12.68, 17.996], [11.24, 10.298, 18.253], [9.932, 8.066, 18.472], [11.232, 15.197, 18.131], [9.938, 12.668, 18.117], [9.931, 6.275, 20.512], [8.647, 18.401, 20.521], [9.941, 11.139, 20.477], [8.627, 8.726, 20.588], [7.351, 6.286, 20.557], [6.062, 18.318, 20.596], [9.935, 15.906, 20.439], [8.668, 13.548, 20.474], [7.357, 11.118, 20.548], [6.064, 8.7, 20.48], [4.775, 6.29, 20.564], [11.219, 18.388, 20.53], [7.376, 15.959, 20.527], [6.068, 13.53, 20.538], [4.786, 11.149, 20.492], [11.242, 8.74, 20.591], [4.753, 15.928, 20.505], [11.242, 13.512, 20.34], [11.225, 7.127, 22.713], [9.935, 4.709, 22.713], [11.225, 11.961, 22.713], [9.935, 9.544, 22.713], [8.646, 7.127, 22.713], [7.356, 4.709, 22.713], [11.225, 16.796, 22.713], [9.935, 14.378, 22.713], [8.646, 11.961, 22.713], [7.356, 9.544, 22.713], [6.066, 7.127, 22.713], [4.777, 4.709, 22.713], [8.646, 16.796, 22.713], [7.356, 14.378, 22.713], [6.066, 11.961, 22.713], [4.777, 9.544, 22.713], [6.066, 16.796, 22.713], [4.777, 14.378, 22.713], [8.645, 5.515, 24.927], [7.356, 17.602, 24.927], [8.645, 10.35, 24.927], [7.356, 7.932, 24.927], [6.066, 5.515, 24.927], [4.777, 17.602, 24.927], [8.645, 15.184, 24.927], [7.356, 12.767, 24.927], [6.066, 10.35, 24.927], [4.777, 7.932, 24.927], [11.225, 5.515, 24.927], [9.935, 17.602, 24.927], [6.066, 15.184, 24.927], [4.777, 12.767, 24.927], [11.225, 10.35, 24.927], [9.935, 7.932, 24.927], [11.225, 15.184, 24.927], [9.935, 12.767, 24.927]]}, "structure_relaxed_by_DFT": {"cell_angstrom": [[7.737, 0.0, 0.0], [0.0, 14.504, 0.0], [0.0, 0.0, 30.427]], "elements": ["N", "N", "Ta", "Ta", "N", "N", "N", "N", "Ta", "Ta", "N", "N", "Ta", "Ta", "N", "N", "N", "N", "Ta", "Ta", "N", "N", "Ta", "Ta", "N", "N", "N", "N", "Ta", "Ta", "N", "N", "N", "N", "Ta", "Ta", "N", "N", "N", "N", "Ta", "Ta", "N", "N", "Ta", "Ta", "N", "N", "N", "N", "Ta", "Ta", "N", "N", "Ta", "Ta", "N", "N", "N", "N", "Ta", "Ta", "N", "N", "N", "N", "Ta", "Ta", "N", "N", "N", "N", "Ta", "Ta", "N", "N", "Ta", "Ta", "N", "N", "N", "N", "Ta", "Ta", "N", "N", "Ta", "Ta", "N", "N", "N", "N", "Ta", "Ta", "N", "N", "Ir", "Ir", "Ir", "Ir", "Ir", "Ir", "Ir", "Ir", "Ir", "Ir", "Ir", "Ir", "Ir", "Ir", "Ir", "Ir", "Ir", "Ir", "Ir", "Ir", "Ir", "Ir", "Ir", "Ir", "Ir", "Ir", "Ir", "Ir", "Ir", "Ir", "Ir", "Ir", "Ir", "Ir", "Ir", "Ir", "Ir", "Ir", "Ir", "Ir", "Ir", "Ir", "Ir", "Ir", "Ir", "Ir", "Ir", "Ir", "Ir", "Ir", "Ir", "Ir", "Ir", "Ir", "Ir", "Ir", "Ir", "Ir", "Ir", "Ir", "Ir", "Ir", "Ir", "Ir", "Ir", "Ir", "Ir", "Ir", "Ir", "Ir", "Ir", "Ir"], "positions_angstrom": [[3.867, 0.486, 5.5], [7.736, 0.486, 5.5], [1.933, 0.305, 6.056], [5.802, 0.305, 6.056], [7.736, 6.814, 6.424], [3.868, 6.814, 6.424], [1.934, 9.302, 6.699], [5.802, 9.302, 6.699], [7.737, 8.591, 7.091], [3.868, 8.591, 7.091], [1.933, 13.097, 6.981], [5.802, 13.097, 6.981], [1.934, 11.202, 7.47], [5.802, 11.202, 7.47], [7.736, 3.656, 7.608], [3.868, 3.656, 7.608], [7.737, 10.793, 7.864], [3.868, 10.793, 7.864], [1.933, 3.276, 8.118], [5.802, 3.276, 8.118], [1.933, 1.162, 7.839], [5.802, 1.162, 7.839], [7.736, 5.824, 8.02], [3.868, 5.824, 8.02], [1.934, 5.338, 8.497], [5.802, 5.338, 8.497], [7.737, 7.782, 8.84], [3.868, 7.782, 8.84], [1.934, 14.047, 8.973], [5.802, 14.047, 8.973], [1.934, 11.832, 9.39], [5.802, 11.832, 9.39], [7.737, 13.71, 9.492], [3.868, 13.71, 9.492], [7.737, 11.438, 9.862], [3.868, 11.438, 9.862], [1.933, 3.105, 10.029], [5.802, 3.105, 10.029], [7.737, 5.566, 10.435], [3.868, 5.566, 10.435], [1.934, 5.056, 10.703], [5.803, 5.056, 10.703], [0.0, 9.701, 10.712], [3.869, 9.701, 10.712], [0.0, 7.664, 10.85], [3.869, 7.664, 10.85], [1.934, 0.124, 11.139], [5.803, 0.124, 11.139], [1.934, 7.185, 11.331], [5.803, 7.185, 11.331], [-0.011, 14.137, 11.688], [3.87, 14.138, 11.674], [0.01, 12.134, 11.802], [3.85, 12.128, 11.798], [1.931, 2.174, 11.777], [5.809, 2.182, 11.79], [7.739, 1.704, 12.106], [3.872, 1.719, 12.093], [1.916, 4.142, 12.414], [5.81, 4.136, 12.418], [7.718, 10.404, 12.683], [3.855, 10.401, 12.686], [7.74, 8.186, 12.933], [3.864, 8.187, 12.933], [1.913, 10.077, 13.228], [5.79, 10.083, 13.2], [1.933, 7.87, 13.398], [5.801, 7.861, 13.388], [7.643, 14.03, 13.76], [3.902, 14.031, 13.709], [1.934, 1.936, 13.949], [5.82, 1.93, 13.992], [7.768, 1.512, 14.474], [3.871, 1.528, 14.418], [1.998, 6.081, 14.337], [5.864, 6.083, 14.314], [1.936, 4.023, 14.319], [5.813, 4.03, 14.327], [7.704, 11.141, 14.74], [3.843, 11.071, 14.764], [7.751, 3.609, 14.848], [3.876, 3.618, 14.815], [1.898, 10.599, 15.321], [5.77, 10.626, 15.323], [2.011, 8.583, 15.349], [5.87, 8.605, 15.318], [7.716, 13.193, 15.524], [3.805, 13.236, 15.478], [1.92, 12.606, 15.97], [5.723, 12.66, 15.983], [7.986, 0.607, 16.174], [3.725, 0.643, 16.111], [2.125, 6.852, 16.128], [5.996, 6.881, 16.118], [7.921, 6.514, 16.661], [4.077, 6.527, 16.667], [8.612, 5.351, 18.183], [7.36, 17.508, 18.301], [8.662, 10.249, 18.111], [7.41, 7.829, 18.243], [6.061, 5.312, 18.379], [4.78, 17.506, 18.295], [8.619, 15.105, 18.128], [7.389, 12.646, 18.324], [6.09, 10.233, 18.145], [4.742, 7.789, 18.279], [11.248, 5.347, 18.209], [9.939, 17.535, 18.282], [6.069, 15.12, 18.323], [4.876, 12.641, 17.998], [11.252, 10.246, 18.209], [9.947, 8.024, 18.433], [11.246, 15.126, 18.113], [9.944, 12.642, 18.099], [9.946, 6.237, 20.465], [8.658, 18.35, 20.466], [9.953, 11.091, 20.401], [8.645, 8.682, 20.536], [7.369, 6.26, 20.494], [6.075, 18.28, 20.536], [9.944, 15.878, 20.378], [8.672, 13.497, 20.422], [7.372, 11.061, 20.476], [6.08, 8.667, 20.422], [4.787, 6.253, 20.505], [11.235, 18.34, 20.477], [7.382, 15.911, 20.466], [6.086, 13.499, 20.48], [4.8, 11.104, 20.399], [11.252, 8.689, 20.545], [4.775, 15.889, 20.448], [11.255, 13.486, 20.329], [11.239, 7.095, 22.66], [9.949, 4.677, 22.66], [11.239, 11.929, 22.66], [9.949, 9.512, 22.66], [8.66, 7.095, 22.66], [7.37, 4.677, 22.66], [11.239, 16.764, 22.66], [9.949, 14.346, 22.66], [8.66, 11.929, 22.66], [7.37, 9.512, 22.66], [6.08, 7.095, 22.66], [4.791, 4.677, 22.66], [8.66, 16.764, 22.66], [7.37, 14.346, 22.66], [6.08, 11.929, 22.66], [4.791, 9.512, 22.66], [6.08, 16.764, 22.66], [4.791, 14.346, 22.66], [8.66, 5.483, 24.874], [7.37, 17.57, 24.874], [8.66, 10.318, 24.874], [7.37, 7.9, 24.874], [6.08, 5.483, 24.874], [4.791, 17.57, 24.874], [8.66, 15.152, 24.874], [7.37, 12.735, 24.874], [6.08, 10.318, 24.874], [4.791, 7.9, 24.874], [11.239, 5.483, 24.874], [9.949, 17.57, 24.874], [6.08, 15.152, 24.874], [4.791, 12.735, 24.874], [11.239, 10.318, 24.874], [9.949, 7.9, 24.874], [11.239, 15.152, 24.874], [9.949, 12.735, 24.874]]}, "run_times": ["search of a film's placings with PET-MAD (168 atoms): 134 s on 16 vCPUs (Intel Xeon).", "r²SCAN+rVV10 relaxation of a slab, 5 runs (72 to 168 atoms): 82 to 1,141 s each on 16 vCPUs (AMD EPYC, Intel Xeon).", "r²SCAN+rVV10 levels of a slab (168 atoms): 151 s on 16 vCPUs (AMD EPYC)."]}